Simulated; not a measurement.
{"formula": "TiW2Se2S4", "space_group": "P3m1", "property": "electric field gradients and quadrupole couplings", "method": {"name": "r²SCAN+rVV10", "program": "dft", "known_error": "In our tests on 74 crystals, 83 quadrupole couplings of various elements lay typically 10% from the measured ones, and within 25% four times in five, though small ones can be far off."}, "notes": ["The gradients are for atoms at rest. Vzz is the tensor's principal value of largest size. A coupling is the size of eQVzz/h, for the isotope's tabulated quadrupole moment Q (Stone, IAEA, INDC(NDS)-0833, 2021). A site's number counts its element's sites in the structure's order.", "Spin–orbit coupling is left out, which can move the gradients at and beside W. In our tests it moved some heavy elements' by next to nothing, and Bi's in Bi₂Se₃ by over half.", "We haven't compared a gradient at W1 and W2 with measurement, so the known error doesn't cover it."], "caution": "The crystal's structure or ground state is in some doubt; see the notes after the results.", "values": {"sites": {"Ti": {"Vzz_1e21_V_per_m2": -5.42, "asymmetry": 0.0, "Vzz_axis": "along c", "isotope": "49Ti", "quadrupole_coupling_size_MHz": 32.4, "highest_NQR_line_MHz": 6.94}, "W1": {"Vzz_1e21_V_per_m2": -19.0, "asymmetry": 0.0}, "W2": {"Vzz_1e21_V_per_m2": -19.1, "asymmetry": 0.0}, "Se1": {"Vzz_1e21_V_per_m2": -6.67, "asymmetry": 0.0}, "Se2": {"Vzz_1e21_V_per_m2": -6.47, "asymmetry": 0.0}, "S1": {"Vzz_1e21_V_per_m2": -5.47, "asymmetry": 0.0, "isotope": "33S", "quadrupole_coupling_size_MHz": 9.19, "highest_NQR_line_MHz": 4.59}, "S2": {"Vzz_1e21_V_per_m2": -5.42, "asymmetry": 0.0, "isotope": "33S", "quadrupole_coupling_size_MHz": 9.1, "highest_NQR_line_MHz": 4.55}, "S3": {"Vzz_1e21_V_per_m2": -5.58, "asymmetry": 0.0, "isotope": "33S", "quadrupole_coupling_size_MHz": 9.36, "highest_NQR_line_MHz": 4.68}, "S4": {"Vzz_1e21_V_per_m2": -5.49, "asymmetry": 0.0, "isotope": "33S", "quadrupole_coupling_size_MHz": 9.22, "highest_NQR_line_MHz": 4.61}}}, "structure": {"cell": {"a": 3.255, "c": 19.455}, "sites": [["Ti", "1a", 0, 0, 0], ["W", "1a", 0, 0, 0.3545], ["W", "1b", "1/3", "2/3", 0.6717], ["Se", "1b", "1/3", "2/3", 0.0853], ["Se", "1b", "1/3", "2/3", 0.9146], ["S", "1a", 0, 0, 0.5929], ["S", "1a", 0, 0, 0.7506], ["S", "1b", "1/3", "2/3", 0.2756], ["S", "1b", "1/3", "2/3", 0.4334]], "relaxed_in": "r²SCAN+rVV10", "starting_structure": "a calculated one from the Alexandria database"}, "ground_state": {"method": "r²SCAN+rVV10", "program": "dft", "energy_above_hull_meV_per_atom": 108, "magnetic_order": "none"}, "notes_on_the_results": {"notes": ["At W1, W2, Se1, Se2, S1, S2, S3 and S4, a coarser mesh of k-points may change the gradient by up to a quarter, or by 0.04 × 10²¹ V/m² where it is small.", "The remaining notes are on the crystal's structure and ground state.", "The ground state's bands, in r²SCAN+rVV10, touch or overlap only slightly, and that functional can close a real gap."]}, "run_times": {"this_property": ["r²SCAN+rVV10 single point with electric field gradients, 2 runs (9 atoms): 19 s (1,452 k-points) and 33 s (3,125 k-points) on 16 vCPUs (AMD EPYC)."]}}